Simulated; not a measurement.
{"formula": "Rb3CePu2O9", "space_group": "Cm", "property": "effective masses", "method": {"name": "r²SCAN without spin–orbit coupling or phonons, as the bare bands' conductivity masses, averaged over each edge's carriers at 300 K", "program": "The DFT code and BoltzTraP2 26.3.1"}, "notes": ["A carrier's mass is the harmonic mean over directions.", "The distance to the next band is the least at one k-point, among the states within 0.1 eV of the edge.", "A density-of-states mass is that of one band with both spins which would hold as many carriers.", "The moments are held in their order, which a real crystal may have lost at 300 K. Another order, even of nearly the same energy, can halve or double a heavy mass.", "Values are capped at 50 mₑ. A heavier mass is only rough, and the interpolation's noise can make it far too light.", "In reality an actinide's 5f bands are much changed by spin–orbit coupling and by correlation, which are left out, so the figures for any edge that is made of them are only a rough guide.", "Coordinates of k are in the reciprocal axes of the conventional cell.", "The remaining notes are on the crystal's structure and ground state.", "A partly filled 5f shell has several states in r²SCAN, and a calculation can end in one that is up to 0.1 eV per atom above the lowest, with another gap and another ranking of the magnetic orders. An order of the 5f electrons can distort a crystal far more here than it really does: in our tests it strained a cubic one by 3.5%.", "r²SCAN puts the filled 5f levels of plutonium too high and the empty ones too low, so the real gap may be much wider than r²SCAN's, as it was by 1.5 to 2 eV in our tests of three dioxides.", "With spin–orbit coupling a gap in r²SCAN is usually too narrow, so it needn't be nearer the real one than the gap without.", "r²SCAN can choose the wrong magnetic order, or give one to a crystal that really has none."], "caution": "Some of these results are doubtful; see the notes after them.", "structure": {"cell": {"a": 10.699, "b": 6.157, "c": 7.549, "beta": 90.11}, "sites": [["Rb", "2a", 0, 0, 0], ["Rb", "2a", 0.3322, 0, 0.6638], ["Rb", "2a", 0.6651, 0, 0.335], ["Ce", "2a", 0.0062, 0, 0.5011], ["Pu", "2a", 0.3311, 0, 0.1653], ["Pu", "2a", 0.6644, 0, 0.8342], ["O", "2a", 0.1612, 0, 0.3257], ["O", "2a", 0.5206, 0, 0.9897], ["O", "2a", 0.8084, 0, 0.6819], ["O", "4b", 0.0753, 0.2503, 0.6678], ["O", "4b", 0.26, 0.2309, 0.0096], ["O", "4b", 0.405, 0.231, 0.3169]], "relaxed_in": "r²SCAN", "starting_structure": "a calculated one from the Alexandria database"}, "values": {"electron_mass_mₑ": 15, "electron_masses_by_direction_mₑ": {"at 11° from a": 10, "at 11° from the normal to the ab plane": 14, "along b": 29}, "electron_density_of_states_mass_mₑ": 7.7, "effective_density_of_conduction_states_at_300_K_per_cm3": 5.4e+20, "conduction_bottom_at": "zone-boundary point k = (0, 0, 0.5)", "distance_to_the_next_conduction_band_of_its_spin_eV": 0.16, "distance_to_the_conduction_bottom_of_the_other_spin_eV": 0.55, "hole_mass_mₑ": 5.8, "hole_masses_by_direction_mₑ": {"along b": 2.2, "at 26° from [101]": 18, "at 7° from [10−1]": "over 50"}, "hole_density_of_states_mass_mₑ": 7.8, "effective_density_of_valence_states_at_300_K_per_cm3": 5.5e+20, "valence_top_at": "near k = (0.21, 0.53, 0.43)", "distance_to_the_next_valence_band_of_its_spin_eV": 0.17, "distance_to_the_valence_top_of_the_other_spin_eV": 1.04}, "ground_state": {"method": "r²SCAN", "program": "dft", "energy_above_hull_meV_per_atom": 51, "magnetic_order": "ferromagnetic", "kind_of_order_is_decided_in_this_method": false}, "notes_on_the_results": {"notes": ["Holes, whose edge lies at a point near k = (0.21, 0.53, 0.43): 2.21 mₑ along b, 17.9 at 26° from [101] and 110 at 7° from [10−1], with a harmonic mean of 5.81. Their density-of-states mass, that of one band with both spins which would hold as many carriers as all their valleys do, is 7.83 mₑ. At the edge's own wavevector, the next band of its spin lies 0.23 eV lower. Among the states within 0.1 eV of the edge, that vertical distance falls to about 0.17 eV. The other spin's edge lies about 1.04 eV lower.", "HSE06 puts the conduction bottom at zone-boundary point k = (0.5, 0.5, −0.5), so the electrons' masses may differ from these.", "HSE06 puts the valence top at zone-boundary point k = (0.5, 0.5, −0.5), so the holes' masses may differ from these.", "The gap of these bands, 0.68 eV, is well under HSE06's, 2.26, so their edges may be other states than the real ones, or have other shapes.", "The conduction band may be cerium's 4f, which r²SCAN misplaces.", "The remaining notes are on the crystal's structure and ground state.", "The crystal's relaxation began in space group P-3m1 with 15 atoms in the primitive cell, and didn't keep that symmetry.", "The ground state's moments on plutonium are the spins alone, without the orbital moments that spin–orbit coupling brings. The real moments on plutonium, and their order, may be quite different, or they may vanish."], "on_the_method": {"known_error": "We have no test on magnets or on bands as narrow as its electrons' and holes', whose masses depend strongly on the functional, and whose real carriers often hop as small polarons."}}, "run_times": {"this_property": ["r²SCAN single point with band energies, 5 runs (15 atoms, 144 k-points, spin-polarised): from 90 s (bands at 320 k-points) to 11 min (bands at 297 k-points) on 16 vCPUs, summing to 21 min.", "BoltzTraP2, band interpolation and Boltzmann transport (15 atoms, 7 bands, 326 irreducible k-points): 3 s on 4 vCPUs (AMD EPYC).", "Together these used 5.6 vCPU-hours."]}}